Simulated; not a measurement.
{"formula": "K2Pd(CN)4", "space_group": "P2_1/c", "property": "refractive index and optical absorption", "method": {"name": "r²SCAN by independent particles, moved to HSE06's gap, without excitons, local fields, phonons or spin–orbit coupling", "program": "dft", "known_error": "In our tests on 54 crystals with direct gaps over 1.2 eV, it missed the refractive index measured below the gap by 3% on average, while Abbe numbers were about a quarter too high, and absorption near the edge was often only half the measured."}, "notes": ["The onsets share the error of HSE06's gap. In our tests on nine compounds of Pd, Pt or Ir without moments, none an oxide, fluoride or chloride, HSE06 missed the measured gap by 0.3 eV on average, either way.", "Coordinates of k are in the reciprocal axes of the conventional cell.", "The remaining notes are on the crystal's structure and ground state.", "The gap in r²SCAN is typically 20 to 30% too narrow, by our tests."], "values": {"refractive_index_at_long_wavelengths": 1.62, "electronic_permittivity": 2.62, "refractive_index_at_589_nm": 1.64, "refractive_index_at_589_nm_by_polarisation": {"at 32° from a": 1.47, "at 29° from c": 1.71, "along b": 1.73}, "birefringence_at_long_wavelengths": 0.245, "birefringence_at_589_nm": 0.26, "abbe_number": 37, "onset_of_direct_absorption_at_1_per_μm_eV": 5.47, "onset_above_band_gap_eV": 0.0, "onset_of_direct_absorption_at_10_per_μm_eV": 5.53, "direct_absorption_at_589_nm_per_μm": 0, "efficiency_of_an_ideal_solar_cell_0.5_μm_thick_by_direct_absorption_percent": 0.0}, "structure": {"cell": {"a": 4.304, "b": 7.831, "c": 13.279, "beta": 93.23}, "sites": [["K", "4e", 0.2791, 0.0468, 0.6551], ["Pd", "2a", 0, 0, 0], ["C", "4e", 0.157, 0.221, 0.9504], ["C", "4e", 0.1601, 0.6228, 0.3832], ["N", "4e", 0.2452, 0.1464, 0.425], ["N", "4e", 0.2472, 0.7004, 0.3155]], "relaxed_in": "r²SCAN", "starting_structure": "a calculated one from the Materials Project"}, "ground_state": {"method": "r²SCAN", "program": "dft", "energy_above_hull_meV_per_atom": 94, "magnetic_order": "none"}, "notes_on_the_results": {"notes": ["Every transition is moved up by 1.21 eV, which makes the least direct gap 5.47 eV, as in HSE06. That is also its band gap.", "The transition across r²SCAN's least direct gap, at the zone-boundary point k = (0.5, 0, 0), is weak: its Kane energy 2|p|²/m is 0.77 eV, as a mean over polarisations. Several states lie at each end, and the Kane energy is summed over those at one end. The first transition at that point whose mean Kane energy is 1 eV or more lies 0.72 eV higher. But absorption is strong just above that gap, so the transition across the least direct gap doesn't describe the edge.", "Some polarisation reaches 1 per μm at 5.47 eV, and at 6.15 eV all of them do, a spread of 0.68 eV. The first polarisation lies at 25° from a and the last at 34° from c, 78° apart.", "Up to 12 eV, the mean ε₂, smoothed, has 7 peaks, of which the lowest in energy and the most prominent are 0.70 at 5.6 eV, 2.3 at 6.4 eV, 6.0 at 7.7 eV and 5.5 at 8.8 eV."]}, "run_times": {"this_property": ["HSE06 single point with band energies (22 atoms, 20 k-points, bands at 6 k-points): 29 s on 16 vCPUs (AMD EPYC).", "r²SCAN single point with independent-particle optics, 2 runs (22 atoms, 42 k-points): 32 s (1 k-point for the optics, 55 empty bands) and 17 min (96 empty bands) on 4 vCPUs (AMD EPYC).", "Together these used 79 vCPU-minutes."]}}